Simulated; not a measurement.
{"series": "Ions by the loss of X from RhFX, in the gas", "what_changes": "the ligand X", "about": "These values are gathered from the members' own records, and the series may have further members that aren't given here. A pair of members is compared in the methods that have both. The methods disagree on it if two put it in opposite orders, each by more than any stated margin, and it's otherwise too close to tell if one is within that margin. Signs are counted likewise. A percentage is null where the mean size is within the margin. Agreement between methods doesn't show that they're right.", "quantities": [{"quantity": "the threshold at 0 K of dissociative attachment, with the electron on what is lost, in eV", "methods_and_checks": ["A threshold is the least energy that an electron has to bring for the parts at rest, with no barrier or resonance calculated, and a negative one means that the step gives out energy. Single points in PySCF, in a triple-zeta basis with diffuse functions (quadruple zeta for CCSD(T)), on ωB97X-D3(BJ) structures, with a shared spin–orbit shift and, unless the value is vertical, zero-point energy. A member may never have been made. Each ion has the lowest form that any start reached. Other isomers weren't searched for, and may lie lower. Thresholds of attachment aren't checked against measurements."], "members": [{"member": "e⁻ + RhMeF → RhF + CH3⁻ (X = Me)", "note": "In r²SCAN-D4, RhF slid away from the electronic state that it started in.", "ωB97M-V": 2.04, "PBE0-D3(BJ)": 2.28, "r²SCAN-D4": 2.4, "B2GP-PLYP-D3(BJ)": 2.24, "CCSD(T)": 2.2}, {"member": "e⁻ + RhF2 → RhF + F⁻ (X = F)", "note": "In r²SCAN-D4, RhF slid away from the electronic state that it started in.", "ωB97M-V": 0.98, "PBE0-D3(BJ)": 1.18, "r²SCAN-D4": 1.33, "B2GP-PLYP-D3(BJ)": 1.01, "CCSD(T)": 1.14}, {"member": "e⁻ + RhFCl → RhF + Cl⁻ (X = Cl)", "note": "In r²SCAN-D4, RhF slid away from the electronic state that it started in.", "ωB97M-V": -0.17, "PBE0-D3(BJ)": 0.1, "r²SCAN-D4": 0.19, "B2GP-PLYP-D3(BJ)": -0.04, "CCSD(T)": 0.04}, {"member": "e⁻ + RhF(NH2) → RhF + NH2⁻ (X = NH2, amido)", "note": "The doublet of RhF(NH2) lies too close to its quartet to be sure of its spin. In r²SCAN-D4, RhF slid away from the electronic state that it started in.", "ωB97M-V": 2.01, "PBE0-D3(BJ)": 2.32, "r²SCAN-D4": 2.43, "B2GP-PLYP-D3(BJ)": 2.12, "CCSD(T)": 2.14}, {"member": "e⁻ + RhF(OH) → RhF + OH⁻ (X = OH, hydroxo)", "note": "In r²SCAN-D4, RhF slid away from the electronic state that it started in.", "ωB97M-V": 1.59, "PBE0-D3(BJ)": 1.85, "r²SCAN-D4": 1.95, "B2GP-PLYP-D3(BJ)": 1.66, "CCSD(T)": 1.72}], "agreement": {"margin": 0.05, "all methods": {"on_each_member's_sign": {"agree": 4, "disagree": 1}, "on_each_pair's_order": {"agree": 9, "disagree": 0, "too_close_to_tell": 1}}, "PBE0-D3(BJ) against ωB97M-V": {"on_each_member's_sign": {"agree": 4, "disagree": 1}, "on_each_pair's_order": {"agree": 9, "disagree": 0, "too_close_to_tell": 1}, "mean_difference": 0.256, "mean_absolute_difference_as_percent_of_the_mean_size": 18.9, "mean_absolute_difference_in_changes_between_members_as_percent_of_their_mean_size": 4.6}, "r²SCAN-D4 against ωB97M-V": {"on_each_member's_sign": {"agree": 4, "disagree": 1}, "on_each_pair's_order": {"agree": 9, "disagree": 0, "too_close_to_tell": 1}, "mean_difference": 0.37, "mean_absolute_difference_as_percent_of_the_mean_size": 27.2, "mean_absolute_difference_in_changes_between_members_as_percent_of_their_mean_size": 2.6}, "B2GP-PLYP-D3(BJ) against ωB97M-V": {"on_each_member's_sign": {"agree": 4, "disagree": 0, "too_close_to_tell": 1}, "on_each_pair's_order": {"agree": 9, "disagree": 0, "too_close_to_tell": 1}, "mean_difference": 0.108, "mean_absolute_difference_as_percent_of_the_mean_size": 8.0, "mean_absolute_difference_in_changes_between_members_as_percent_of_their_mean_size": 7.3}, "CCSD(T) against ωB97M-V": {"on_each_member's_sign": {"agree": 4, "disagree": 0, "too_close_to_tell": 1}, "on_each_pair's_order": {"agree": 9, "disagree": 0, "too_close_to_tell": 1}, "mean_difference": 0.158, "mean_absolute_difference_as_percent_of_the_mean_size": 11.6, "mean_absolute_difference_in_changes_between_members_as_percent_of_their_mean_size": 3.5}}}, {"quantity": "the threshold at 0 K of dissociative ionisation, in eV", "methods_and_checks": ["A threshold is the least energy that an electron has to bring for the parts at rest, with no barrier or resonance calculated, and a negative one means that the step gives out energy. Single points in PySCF, in a triple-zeta basis with diffuse functions (quadruple zeta for CCSD(T)), on ωB97X-D3(BJ) structures, with a shared spin–orbit shift and, unless the value is vertical, zero-point energy. A member may never have been made. Each ion has the lowest form that any start reached. Other isomers weren't searched for, and may lie lower. The check that follows covers only the members that are marked as within it. On 16 measured thresholds of dissociative ionisation (of halomethanes, three hydrides and three carbonyls), ωB97M-V is off by a mean of 0.25 eV (2.1%), which passes the limit of 3% that was set beforehand, as do its trends."], "members": [{"member": "e⁻ + RhMeF → RhF⁺ + CH3 + 2 e⁻ (X = Me)", "ωB97M-V": 11.26, "PBE0-D3(BJ)": 11.27, "r²SCAN-D4": 11.28, "B2GP-PLYP-D3(BJ)": 11.36, "CCSD(T)": 11.36}, {"member": "e⁻ + RhF2 → RhF⁺ + F + 2 e⁻ (X = F)", "ωB97M-V": 13.48, "PBE0-D3(BJ)": 13.46, "r²SCAN-D4": 13.62, "B2GP-PLYP-D3(BJ)": 13.53, "CCSD(T)": 13.59}, {"member": "e⁻ + RhFCl → RhF⁺ + Cl + 2 e⁻ (X = Cl)", "ωB97M-V": 12.59, "PBE0-D3(BJ)": 12.68, "r²SCAN-D4": 12.77, "B2GP-PLYP-D3(BJ)": 12.63, "CCSD(T)": 12.68}, {"member": "e⁻ + RhF(NH2) → RhF⁺ + NH2 + 2 e⁻ (X = NH2, amido)", "note": "The doublet of RhF(NH2) lies too close to its quartet to be sure of its spin.", "ωB97M-V": 11.85, "PBE0-D3(BJ)": 11.93, "r²SCAN-D4": 11.97, "B2GP-PLYP-D3(BJ)": 11.93, "CCSD(T)": 11.97}, {"member": "e⁻ + RhF(OH) → RhF⁺ + OH + 2 e⁻ (X = OH, hydroxo)", "ωB97M-V": 12.46, "PBE0-D3(BJ)": 12.49, "r²SCAN-D4": 12.57, "B2GP-PLYP-D3(BJ)": 12.56, "CCSD(T)": 12.61}], "agreement": {"margin": 0.05, "all methods": {"on_each_member's_sign": {"agree": 5, "disagree": 0}, "on_each_pair's_order": {"agree": 10, "disagree": 0}}, "PBE0-D3(BJ) against ωB97M-V": {"on_each_member's_sign": {"agree": 5, "disagree": 0}, "on_each_pair's_order": {"agree": 10, "disagree": 0}, "mean_difference": 0.038, "mean_absolute_difference_as_percent_of_the_mean_size": 0.4, "mean_absolute_difference_in_changes_between_members_as_percent_of_their_mean_size": 5.6}, "r²SCAN-D4 against ωB97M-V": {"on_each_member's_sign": {"agree": 5, "disagree": 0}, "on_each_pair's_order": {"agree": 10, "disagree": 0}, "mean_difference": 0.114, "mean_absolute_difference_as_percent_of_the_mean_size": 0.9, "mean_absolute_difference_in_changes_between_members_as_percent_of_their_mean_size": 6.8}, "B2GP-PLYP-D3(BJ) against ωB97M-V": {"on_each_member's_sign": {"agree": 5, "disagree": 0}, "on_each_pair's_order": {"agree": 10, "disagree": 0}, "mean_difference": 0.074, "mean_absolute_difference_as_percent_of_the_mean_size": 0.6, "mean_absolute_difference_in_changes_between_members_as_percent_of_their_mean_size": 3.3}, "CCSD(T) against ωB97M-V": {"on_each_member's_sign": {"agree": 5, "disagree": 0}, "on_each_pair's_order": {"agree": 10, "disagree": 0}, "mean_difference": 0.114, "mean_absolute_difference_as_percent_of_the_mean_size": 0.9, "mean_absolute_difference_in_changes_between_members_as_percent_of_their_mean_size": 2.7}}}, {"quantity": "the threshold at 0 K of dissociative attachment, with the electron on what remains, in eV", "methods_and_checks": ["A threshold is the least energy that an electron has to bring for the parts at rest, with no barrier or resonance calculated, and a negative one means that the step gives out energy. Single points in PySCF, in a triple-zeta basis with diffuse functions (quadruple zeta for CCSD(T)), on ωB97X-D3(BJ) structures, with a shared spin–orbit shift and, unless the value is vertical, zero-point energy. A member may never have been made. Each ion has the lowest form that any start reached. Other isomers weren't searched for, and may lie lower. Thresholds of attachment aren't checked against measurements."], "members": [{"member": "e⁻ + RhMeF → RhF⁻ + CH3 (X = Me)", "note": "The methods disagree on the spin of RhF⁻: the doublet is lower in ωB97M-V, by up to 0.05 eV. The relaxed RhF⁻ is taken as the quartet in every method. In r²SCAN-D4, RhF⁻ slid away from the electronic state that it started in.", "ωB97M-V": 1.01, "PBE0-D3(BJ)": 0.93, "r²SCAN-D4": 0.85, "B2GP-PLYP-D3(BJ)": 0.93, "CCSD(T)": 0.91}, {"member": "e⁻ + RhF2 → RhF⁻ + F (X = F)", "note": "The methods disagree on the spin of RhF⁻: the doublet is lower in ωB97M-V, by up to 0.05 eV. The relaxed RhF⁻ is taken as the quartet in every method. In r²SCAN-D4, RhF⁻ slid away from the electronic state that it started in.", "ωB97M-V": 3.23, "PBE0-D3(BJ)": 3.12, "r²SCAN-D4": 3.19, "B2GP-PLYP-D3(BJ)": 3.1, "CCSD(T)": 3.14}, {"member": "e⁻ + RhFCl → RhF⁻ + Cl (X = Cl)", "note": "The methods disagree on the spin of RhF⁻: the doublet is lower in ωB97M-V, by up to 0.05 eV. The relaxed RhF⁻ is taken as the quartet in every method. In r²SCAN-D4, RhF⁻ slid away from the electronic state that it started in.", "ωB97M-V": 2.34, "PBE0-D3(BJ)": 2.34, "r²SCAN-D4": 2.33, "B2GP-PLYP-D3(BJ)": 2.2, "CCSD(T)": 2.22}, {"member": "e⁻ + RhF(NH2) → RhF⁻ + NH2 (X = NH2, amido)", "note": "The methods disagree on the spin of RhF⁻: the doublet is lower in ωB97M-V, by up to 0.05 eV. The relaxed RhF⁻ is taken as the quartet in every method. The doublet of RhF(NH2) lies too close to its quartet to be sure of its spin. Its own record has more doubts.", "ωB97M-V": 1.6, "PBE0-D3(BJ)": 1.58, "r²SCAN-D4": 1.53, "B2GP-PLYP-D3(BJ)": 1.5, "CCSD(T)": 1.52}, {"member": "e⁻ + RhF(OH) → RhF⁻ + OH (X = OH, hydroxo)", "note": "The methods disagree on the spin of RhF⁻: the doublet is lower in ωB97M-V, by up to 0.05 eV. The relaxed RhF⁻ is taken as the quartet in every method. In r²SCAN-D4, RhF⁻ slid away from the electronic state that it started in.", "ωB97M-V": 2.21, "PBE0-D3(BJ)": 2.14, "r²SCAN-D4": 2.14, "B2GP-PLYP-D3(BJ)": 2.13, "CCSD(T)": 2.15}], "agreement": {"margin": 0.05, "all methods": {"on_each_member's_sign": {"agree": 5, "disagree": 0}, "on_each_pair's_order": {"agree": 10, "disagree": 0}}, "PBE0-D3(BJ) against ωB97M-V": {"on_each_member's_sign": {"agree": 5, "disagree": 0}, "on_each_pair's_order": {"agree": 10, "disagree": 0}, "mean_difference": -0.056, "mean_absolute_difference_as_percent_of_the_mean_size": 2.7, "mean_absolute_difference_in_changes_between_members_as_percent_of_their_mean_size": 5.4}, "r²SCAN-D4 against ωB97M-V": {"on_each_member's_sign": {"agree": 5, "disagree": 0}, "on_each_pair's_order": {"agree": 10, "disagree": 0}, "mean_difference": -0.07, "mean_absolute_difference_as_percent_of_the_mean_size": 3.4, "mean_absolute_difference_in_changes_between_members_as_percent_of_their_mean_size": 6.4}, "B2GP-PLYP-D3(BJ) against ωB97M-V": {"on_each_member's_sign": {"agree": 5, "disagree": 0}, "on_each_pair's_order": {"agree": 10, "disagree": 0}, "mean_difference": -0.106, "mean_absolute_difference_as_percent_of_the_mean_size": 5.1, "mean_absolute_difference_in_changes_between_members_as_percent_of_their_mean_size": 3.3}, "CCSD(T) against ωB97M-V": {"on_each_member's_sign": {"agree": 5, "disagree": 0}, "on_each_pair's_order": {"agree": 10, "disagree": 0}, "mean_difference": -0.09, "mean_absolute_difference_as_percent_of_the_mean_size": 4.3, "mean_absolute_difference_in_changes_between_members_as_percent_of_their_mean_size": 2.7}}}]}